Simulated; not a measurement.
{"formula": "BaMg9Al3", "space_group": "C2/m", "property": "relaxed structure and formation energy", "method": {"name": "r²SCAN", "program": "dft", "known_error": "On alloys and other crystals with few anions or none in our tests, it missed measured formation enthalpies by 0.05 eV per atom and volumes by 1.5% on average. Its competing phases and elements may have used any of our builds. Put on one zero, their energies agreed within 0.13 meV per atom in nine of ten, but about one magnetic run in fifty ended in another state."}, "notes": ["A learned potential took the relaxation's first steps, and DFT finished it. No distortion of lower symmetry was looked for, except any that an order of spins or orbitals brings, so the crystal may be unstable against one.", "The hull is built from a list of measured and predicted phases of these elements, in the same method. Most of those were relaxed by a learned potential and then loosely by DFT, which in a few left the potential's cell as it was.", "The states at the Fermi level are averaged over about 0.1 eV.", "A label such as Mg1 counts that element's sites, in the structure's order.", "The formation energy is relative to bcc Ba, hcp Mg and fcc Al.", "Our list of phases has no other structure of this formula, so none was compared."], "structure": {"cell": {"a": 5.788, "b": 14.413, "c": 7.766, "beta": 112.04}, "sites": [["Ba", "2a", 0, 0, 0], ["Mg", "2c", 0, 0, 0.5], ["Mg", "8j", 0.1053, 0.3876, 0.218], ["Mg", "8j", 0.1776, 0.1788, 0.3505], ["Al", "2d", 0, 0.5, 0.5], ["Al", "4e", 0.25, 0.25, 0]], "relaxed_in": "r²SCAN", "before_relaxation": {"source": "a calculated one from the Alexandria database", "space_group": "C2/m", "cell": {"a": 5.797, "b": 14.526, "c": 7.753, "beta": 111.3}, "sites": [["Ba", "2a", 0, 0, 0], ["Mg", "2c", 0, 0, 0.5], ["Mg", "8j", 0.1043, 0.3883, 0.219], ["Mg", "8j", 0.1744, 0.1786, 0.351], ["Al", "2d", 0, 0.5, 0.5], ["Al", "4e", 0.25, 0.25, 0]]}}, "values": {"formation_energy_eV_per_atom": -0.079, "energy_above_hull_meV_per_atom": 15, "cohesive_energy_eV_per_atom": 2.25, "band_gap_eV": 0.0, "states_at_fermi_level_per_eV_per_atom": 0.33, "unenhanced_sommerfeld_coefficient_mJ_per_K2_per_mol_of_atoms": 0.78, "density_g_per_cm3": 2.42, "volume_Å3_per_atom": 23.1, "magnetic_order": "none", "dimensions_of_bonding": 3, "is_polar": false, "nearest_neighbours_Å": {"Al–Al": 2.89, "Mg–Al": 2.89, "Mg–Mg": 2.97, "Ba–Mg": 3.61}, "neighbours": {"Ba": "14 Mg at 3.61 to 3.88 Å and 6 Al at 3.88 Å", "Mg1": "2 Al at 2.89 Å, 8 Mg (4 at 2.98 and 4 at 3.15 Å) and 2 Ba at 3.88 Å [icosahedron]", "Mg2": "3 Al (1 at 2.90, 1 at 2.93 and 1 at 2.97 Å), 7 Mg at 2.98 to 3.25 Å and 2 Ba at 3.65 and 3.69 Å [distorted icosahedron]", "Mg3": "10 Mg at 2.97 to 3.63 Å, 3 Al (1 at 3.08, 1 at 3.09 and 1 at 3.14 Å) and 1 Ba at 3.61 Å", "Al1": "10 Mg (2 at 2.89, 4 at 2.97 and 4 at 3.14 Å) and 2 Ba at 3.88 Å [icosahedron]", "Al2": "2 Al at 2.89 Å, 8 Mg at 2.90 to 3.09 Å and 2 Ba at 3.88 Å [icosahedron]"}, "lowest_mixture_of_other_formulas": [{"formula": "Mg", "share_of_atoms": 0.481}, {"formula": "BaAl4", "space_group": "I4/mmm", "share_of_atoms": 0.288, "formation_energy_eV_per_atom": -0.28, "structure_is_from": "the Materials Project"}, {"formula": "BaMg11", "space_group": "I4_1/amd", "share_of_atoms": 0.231, "formation_energy_eV_per_atom": -0.057, "structure_is_from": "Alexandria"}], "energy_above_that_mixture_meV_per_atom": 15}, "notes_on_the_results": {"notes": ["The relaxed crystal is itself among the listed phases, one from Alexandria.", "No moments survive from a start with parallel spins."]}, "run_times": {"relaxation_and_ground_state": ["The learned potential PET-MAD, first guess at the structure, which DFT may not use (13 atoms): 12 s on 4 vCPUs (AMD EPYC).", "r²SCAN single point, 2 runs (13 atoms): 12 s (120 k-points, light settings) and 17 s (36 k-points, spin-polarised) on 4 vCPUs (AMD EPYC).", "r²SCAN single point, 2 runs (13 atoms): 10 s (120 k-points, spin-polarised, light settings) and 13 s (375 k-points) on 16 vCPUs (AMD EPYC).", "r²SCAN relaxation, 2 runs (13 atoms): 12 s (160 k-points, 5 steps) and 19 s (375 k-points, 4 steps) on 16 vCPUs (AMD EPYC).", "r²SCAN single point with band energies (13 atoms, 192 k-points, bands at 243 k-points): 11 s on 16 vCPUs (AMD EPYC).", "Together these used 20 vCPU-minutes."]}}